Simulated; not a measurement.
{"formula": "ScPdPtAg", "space_group": "Pmmm", "property": "Bader charges", "method": {"name": "r²SCAN, with Bader's analysis of the density", "program": "our DFT code", "known_error": "In our tests on over 100 crystals, our DFT code's and VASP's mean charges of an element differed by 0.01 e in the median, and by about 0.3 e at most, in perchlorates, where our DFT code's match a calculation with all the electrons."}, "notes": ["A Bader charge is not an oxidation state: in a salt it's usually smaller, and in an alloy it also counts how the atoms share the space.", "Our own script averages the atoms' charges, and gives any maximum of the density on a bond between two like atoms of a non-metal or metalloid to those atoms.", "Electrons between the atoms, as in an electride, count as an atom's unless the density has a maximum there.", "The values leave out spin–orbit coupling."], "structure": {"cell": {"a": 3.832, "b": 4.059, "c": 4.188}, "sites": [["Sc", "1a", 0, 0, 0], ["Pd", "1d", 0.5, 0, 0.5], ["Pt", "1f", 0.5, 0.5, 0], ["Ag", "1g", 0, 0.5, 0.5]], "relaxed_in": "r²SCAN", "starting_structure": "a calculated one from the Alexandria database"}, "values": {"mean_charges_e": {"Sc": 1.69, "Pd": -0.51, "Pt": -1.01, "Ag": -0.16}, "mean_basin_volumes_Å3": {"Sc": 9.9, "Pd": 17.8, "Pt": 21.1, "Ag": 16.4}}, "ground_state": {"method": "r²SCAN", "program": "our DFT code", "energy_above_hull_meV_per_atom": 33, "magnetic_order": "none"}, "run_times": {"this_property": ["Our DFT code, r²SCAN single point with Bader charges (4 atoms, 3,168 k-points): 37 s on 4 vCPUs (AMD EPYC)."]}}